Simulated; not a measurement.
{"formula": "ScMgIrPd", "space_group": "P4mm", "property": "Bader charges", "method": {"name": "r²SCAN, with Bader's analysis of the density", "program": "our DFT code", "known_error": "In our tests on over 100 crystals, our DFT code's and VASP's mean charges of an element differed by 0.01 e in the median, and by about 0.3 e at most, in perchlorates, where our DFT code's match a calculation with all the electrons."}, "notes": ["A Bader charge is not an oxidation state: in a salt it's usually smaller, and in an alloy it also counts how the atoms share the space.", "Our own script averages the atoms' charges, and gives any maximum of the density on a bond between two like atoms of a non-metal or metalloid to those atoms.", "Electrons between the atoms, as in an electride, count as an atom's unless the density has a maximum there.", "The values leave out spin–orbit coupling."], "values": {"mean_charges_e": {"Sc": 1.61, "Mg": 1.6, "Ir": -1.84, "Pd": -1.37}, "mean_basin_volumes_Å3": {"Sc": 9.8, "Mg": 5.3, "Ir": 25.7, "Pd": 23.8}}, "structure": {"cell": {"a": 3.217, "c": 6.247}, "sites": [["Sc", "1a", 0, 0, 0], ["Mg", "1a", 0, 0, 0.4856], ["Ir", "1b", 0.5, 0.5, 0.2401], ["Pd", "1b", 0.5, 0.5, 0.7329]], "relaxed_in": "r²SCAN", "starting_structure": "a calculated one from the Open Quantum Materials Database"}, "ground_state": {"method": "r²SCAN", "program": "our DFT code", "energy_above_hull_meV_per_atom": 74, "magnetic_order": "none"}, "run_times": {"this_property": ["Our DFT code, r²SCAN single point with Bader charges (4 atoms, 3,150 k-points): 18 s on 4 vCPUs (AMD EPYC)."]}}